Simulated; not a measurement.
{"formula": "Bi2Te3", "space_group": "R-3m", "property": "the elastic constants, and the bulk, shear and Young's moduli", "method": {"name": "small strains, starting from the crystal as relaxed in LDA", "program": "our DFT code", "run_in": "LDA", "as_run": ["Our DFT code strained the relaxed crystal, in LDA."], "in_general": "The cell is strained slightly along each independent direction, its atoms are relaxed, and the elastic constants are read from the stresses, in the ground state's own method and magnetic order. The moduli are Hill's means for a dense polycrystal at 0 K. They say how a perfect crystal gives at first, and nothing of when it yields or breaks. Our DFT code, VASP or ABINIT gives the forces and stresses, and our own scripts fit the constants to them. Outside our DFT code they also relax the atoms, and they correct VASP's stress for its cutoff."}, "notes": ["Our DFT code strained the relaxed crystal, in LDA."], "caution": "Some of these results are doubtful; see the notes after them.", "values": {"bulk_modulus_in_GPa": 41, "shear_modulus_in_GPa": 25, "Young's_modulus_in_GPa": 62}, "structure": {"cell": {"a": 4.349, "c": 29.971}, "sites": [["Bi", "6c", 0, 0, 0.4001], ["Te", "3a", 0, 0, 0], ["Te", "6c", 0, 0, 0.2093]], "relaxed_in": "LDA", "starting_structure": "a measured one from the Crystallography Open Database"}, "notes_on_the_results": {"notes": ["Elastic constants in GPa (atoms relaxed under strains of about 1%, x along a and y in the plane of a and b): C₁₁ = 79.7, C₁₂ = 20.6, C₁₃ = 29.2, C₃₃ = 52.7, C₄₄ = 36.2, C₁₄ = −18.3.", "A polycrystal, by Hill's mean: bulk modulus 40.7 GPa, shear modulus 24.7 GPa, Young's modulus 61.7 GPa, Poisson's ratio 0.25. The crystal is so anisotropic that the mean is only a rough guide, since Reuss's and Voigt's bounds put the shear modulus between 20.2 and 29.3 GPa."]}, "run_times": {"this_calculation": ["Our DFT code, LDA relaxation in a fixed cell for the elastic constants, 5 runs (5 atoms, 16×16×16 k-mesh): from 65 s (3 steps) to 3.9 min (4 steps) on 16 vCPUs (Intel Xeon), summing to 9.5 min.", "Our DFT code, LDA single point for the elastic constants (5 atoms, 16×16×16 k-mesh): 26 s on 16 vCPUs (Intel Xeon).", "Together these used 2.6 vCPU-hours."]}}